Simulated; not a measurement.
{"formula": "BaS6", "space_group": "Pbca", "property": "pair of antisites", "of": {"defect": "Ba and S on each other's sites", "charge": 0}, "method": {"name": "r²SCAN+rVV10 supercell, relaxed in a fixed cell", "program": "dft", "known_error": "It wasn't checked against measurement; in our tests larger cells changed it by up to 0.52 eV, and may change it by more where the two atoms aren't neighbours or leave their sites."}, "notes": ["Only the neutral defect was calculated, though in a crystal with a gap a charged one may cost less.", "An element's sites are numbered in the order in which the structure lists them.", "The remaining notes are on the crystal's structure and ground state.", "The gap in r²SCAN+rVV10 is typically 20 to 30% too narrow, by our tests."], "values": {"energy_to_exchange_two_nearby_atoms_eV": null}, "structure": {"cell": {"a": 7.699, "b": 10.329, "c": 17.651}, "sites": [["Ba", "8c", 0.0083, 0.2069, 0.1287], ["S", "8c", 0.1137, 0.6067, 0.6586], ["S", "8c", 0.1552, 0.118, 0.2932], ["S", "8c", 0.1682, 0.2013, 0.9629], ["S", "8c", 0.1758, 0.0091, 0.59], ["S", "8c", 0.2139, 0.5683, 0.7634], ["S", "8c", 0.2483, 0.0146, 0.9801]], "relaxed_in": "r²SCAN+rVV10", "starting_structure": "a calculated one from the Open Quantum Materials Database"}, "ground_state": {"method": "r²SCAN+rVV10", "program": "dft", "energy_above_hull_meV_per_atom": 92, "magnetic_order": "none"}, "notes_on_the_results": {"notes": ["Its energy isn't settled. A pair that lies 0.83 eV above the cheapest fails a check. Of the 81 atoms over 5.1 Å away, it moves 7 by more than the 0.5 Å that is allowed. The largest such move is S's 0.68 Å, so the supercell may be too small for it, or the crystal unstable. In a supercell of 112 atoms that repeats every 12.9 Å, the calculation gave 1.10 eV for the exchange of Ba–S4 (3.37 Å). A lone swap's energy in this crystal may be very different, so nothing here counts as a value. A learned potential (PET-OMat) gave DFT its first guess. Ba–S6 (3.58 Å) and Ba–S2 (3.18 Å) don't count, since on relaxing one of the two atoms goes back to its own site."]}, "run_times": {"this_property": ["The learned potential PET-OMat, relaxations of a supercell with an antisite pair, 2 runs (112 atoms): 2.3 min (2 defect positions) and 2.8 min (13 defect positions) on 16 vCPUs (AMD EPYC).", "r²SCAN+rVV10 relaxation in a fixed cell, 18 runs (112 atoms, 4 k-points): from 57 s (10 steps) to 8.4 min (24 steps) on 16 vCPUs, summing to 56 min.", "r²SCAN+rVV10 single point, 34 runs: from 6 s (56 atoms, 8 k-points) to 3.0 min (112 atoms, 4 k-points, spin-polarised) on 16 vCPUs, summing to 44 min.", "Together these used 28 vCPU-hours.", "Its runs, timed or not, include those on the perfect crystal."]}}